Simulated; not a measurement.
{"formula": "Ca2Si", "space_group": "Pnma", "property": "point defect", "of": {"defect": "interstitial Ca"}, "method": {"name": "HSE06 supercell at one k-point, with the atoms held where r²SCAN left them after a search in PBEsol, and corrected for its size", "program": "VASP 6.6.1, with our DFT code for the band gap and the permittivities, and pydefect 0.10.1 for the correction", "known_error": "This sort of defect wasn't checked systematically, but donors' levels deeper than 0.1 eV were 0.3 eV from measured ones on average, and anion vacancies' 0.5 eV."}, "notes": ["Charges from +2 to 0 were calculated, in a supercell of 48 atoms whose images lie 11.8 Å apart. There, at one mean-value k-point, away from Γ, VASP relaxed eight defect structures with PBEsol, and then, with r²SCAN, the best at each charge that the defect held. A relaxation stops, often at its first step in the second functional, once it is predicted to gain under 4 meV more in the first or 8 meV in the second, and that gain is counted. One that runs out of steps may have up to 50 meV left. The size correction (after Kumagai and Oba) uses a static permittivity of 23 to 27 by axis, from our DFT code's perturbation theory with r²SCAN. That functional gives this crystal a direct gap of only 0.54 eV, so the permittivity is a rough one, from a coarse k-mesh that avoids the points of high symmetry.", "Only its likeliest places were calculated, so a lower one may have been missed. Only the nearest neighbours are listed, so longer bonds may be left out.", "A shallow level's depth isn't the hybrid's own, since the model takes its mass and permittivity from the study in r²SCAN."], "caution": "Some of these results are doubtful; see the notes after them.", "structure": {"cell": {"a": 7.619, "b": 4.815, "c": 9.007}, "sites": [["Ca", "4c", 0.0194, 0.25, 0.1776], ["Ca", "4c", 0.1537, 0.25, 0.5751], ["Si", "4c", 0.2534, 0.25, 0.8958]], "relaxed_in": "r²SCAN", "starting_structure": "a calculated one from the Materials Project"}, "values": {"host_band_gap_eV": 0.71, "stable_charges": [2, 1, 0], "further_charges_may_be_stable": true, "transition_levels": [{"charges": "+2/+1", "above_valence_band_eV": 0.68, "below_conduction_band_eV": 0.03, "kind": "shallow donor"}, {"charges": "+1/0", "above_valence_band_eV": 0.71, "below_conduction_band_eV": 0.0, "kind": "shallow donor"}]}, "ground_state": {"method": "r²SCAN", "program": "our DFT code", "energy_above_hull_meV_per_atom": 0, "magnetic_order": "none"}, "notes_on_the_results": {"notes": ["VASP then ran HSE06 on two of the defect's structures and on the perfect cell, with the atoms held. Those are the states that were stable in r²SCAN or might become so, and the hybrid hasn't tested any other charge. The valence-band top is the perfect cell's highest level, moved by r²SCAN's step from its k-point to the true top, and the gap of 0.7 eV is HSE06's by our DFT code.", "As the Fermi level rises through the gap, the defect's charge goes from +2 to +1, then 0. (+2/+1) is shallow: no deeper state of its electron was found, and a hydrogen-like model with a calculated band mass of 0.3 free-electron masses binds it by roughly 0.027 eV. (+1/0) is shallow: no deeper state of its electron was found, and a hydrogen-like model with a calculated band mass of 0.3 free-electron masses binds it by under 0.01 eV. No negative state was found to be stable in the gap.", "Counting from the valence-band top, the study from r²SCAN's energies, in the same gap, has (+2/+1) shallow, about 0.027 eV from the conduction-band bottom by a hydrogen-like model; (+1/0) shallow, under 0.01 eV from the conduction-band bottom by a hydrogen-like model.", "At a charge of +2, it has 4 Ca at 2.75 to 3.09 Å and 4 Si at 2.79 to 3.05 Å.", "In HSE06 some of the charge is in a band at a charge of +1, so that state is left out.", "No run was made at a negative charge, since the search stops where PBEsol shows no level of the defect's own for more electrons, so such a state isn't ruled out.", "These further numbers aren't settled. A state at a charge of +1 isn't counted, since some of the charge is in a band. If it is counted, then by HSE06's own states, at +2 and +1, (+2/+1) lies 0.08 eV inside the conduction band. The energy of so spread an electron depends on the cell. At its one k-point, the perfect crystal's lowest empty level lies 0.47 eV above the conduction-band bottom, and the electron gains up to 0.10 eV by exchange with itself.", "The remaining notes are on the crystal's structure and ground state.", "At its size, the gap in r²SCAN is typically 20 to 40% too narrow, by our tests, and can be under half the real one."]}, "run_times": {"this_property": ["Our DFT code, r²SCAN single point (12 atoms, 45 k-points): 7 s on 4 vCPUs (AMD EPYC).", "Our DFT code, HSE06 single point with band energies (12 atoms, 54 k-points, bands at 2 k-points): 88 s on 16 vCPUs (AMD EPYC).", "Our DFT code, r²SCAN single point with band energies (12 atoms, 72 k-points, bands at 4 k-points): 14 s on 4 vCPUs (AMD EPYC).", "Our DFT code, r²SCAN DFPT permittivity and Born charges with their ground state (12 atoms, 45 k-points): 2.3 min on 16 vCPUs (AMD EPYC).", "Our DFT code, r²SCAN DFPT Γ-point phonons with their ground state (12 atoms, 45 k-points): 6.8 min on 16 vCPUs (AMD EPYC).", "pydefect, finite-size charge corrections, 8 runs: 2 to 3 s each on 4 vCPUs (AMD EPYC), summing to 17 s.", "Its runs, timed or not, include those on the perfect crystal, and the semilocal search for the defect's structures."]}}